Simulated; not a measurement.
{"material": "amorphous TiO₂ on 4H-SiC", "family": "amorphous insulators on GaN and silicon carbide", "design": {"channel": "4H-SiC", "host": "Ti", "guest": null, "share": 0.3, "nitrogen": 0}, "what": "one cell of amorphous TiO₂", "formula": "Ti35O70", "method": "Quenched from the melt with the learned potential PET-MAD, which also gave the vibrations, and relaxed with its cell in r²SCAN (our DFT code). The gap with vibrations is from one snapshot, so its difference from the gap at rest is noisy. A gap is at Γ. It passes over one filled level for every 20 anions, and up to as many empty ones that are spread over fewer than ten atoms. The number of empty levels that are passed over is 1 in r²SCAN, 1 in HSE06, and in dielectric-dependent PBE0 1 at rest and 4 in the snapshot. So those four gaps may not all end on the same level. With 1 empty level passed over in each, and the same filled ones, the gaps would be 3.32, 4.49, 4.93 and 4.57 eV. Our DFT code is version 0.2.0, and VASP is version 6.6.1, in our patched build r10. PET-MAD gives forces in two ways, as the gradient of its energy and by a quicker direct prediction, which needn't agree with it. This cell was quenched with the gradient, and the glasses in the method's own check against measurements with the direct forces. The optical permittivity is from r²SCAN in VASP.", "check_against_measurements": {"summary": "Barriers for holes were compared with 18 photoemission values from three groups, mostly of simple oxides on GaN. A change of insulator within one group's values was 0.63 eV off, against 1.03 eV for predicting no change, but among the metal oxides alone it was hardly better than predicting no change. Barriers for electrons failed the same check (1.6 eV off, no better than no change), and oxynitrides, the interface's own dipole and the other properties are unchecked.", "properties": {"barrier for holes": {"bar": "missed, with an error in a change of 0.63 eV, where 0.5 was allowed and predicting no change gives 1.03", "least_change_taken_as_resolved": "0.65 eV"}}, "failed": {"barrier for electrons": "an error in a change of 1.63 eV, against a bar of 0.50 and 1.60 for predicting no change"}}, "known_limit": "Against 12 measured cases on GaN and SiC, ten of this method's conduction edges were within about 0.8 eV, as often high as low. MgO's was about 3 eV too low, and that of an oxide of Al and Ti 1.5 eV too high. So a change in the barrier for electrons between insulators was no better than predicting none.", "caveats": ["By our own rule, a cell is partly crystallised if its cations' strongest Bragg peak is over half a perfect crystal's. Glassy ones have 0.15 to 0.4 of it, and some lie between.", "The hybrid's gaps of these glasses can miss those of real films by about 2 eV either way. Silica's is 9.9 eV against a measured 8.9 (Afanas'ev and Stesmans, 2000), and MgO's barriers on GaN are 2.3 eV for holes and 0.1 for electrons, against a measured 1.2 and 2.8 (Supardan and colleagues, 2019)."], "quench_ps": 14.4, "partly_crystallised": false, "density_g_cm3": 3.311, "optical_permittivity_zz": 4.645, "gap_ev": {"r2scan": 3.32, "hse06": 4.494, "dielectric_dependent_pbe0": 4.93, "dielectric_dependent_pbe0_with_vibrations": 4.793}, "cations": {"Ti": {"anions_around": 5.229, "median_bond_angstrom": 1.908}}, "largest_force_left_ev_angstrom": 0.055, "structure_from_learned_potential": {"lattice_angstrom": [[11.201, 0.0, 0.0], [0.0, 11.201, 0.0], [0.0, 0.0, 11.201]], "sites_fractional": [["Ti", 0.2, 0.7132, 0.8919], ["O", 0.1253, 0.5981, 0.985], ["O", 0.7533, 0.4199, 0.7551], ["Ti", 0.9068, 0.0821, 0.1091], ["O", 0.8671, 0.2353, 0.0888], ["O", 0.8232, 0.9325, 0.416], ["O", 0.5849, 0.1242, 0.5104], ["O", 0.5357, 0.0444, 0.7109], ["O", 0.3037, 0.3382, 0.2625], ["O", 0.6024, 0.7668, 0.9442], ["O", 0.7083, 0.4235, 0.4014], ["O", 0.3593, 0.8155, 0.3467], ["O", 0.5066, 0.4225, 0.1429], ["O", 0.567, 0.2665, 0.7465], ["Ti", 0.7197, 0.7661, 0.8383], ["Ti", 0.3964, 0.7019, 0.2379], ["Ti", 0.0422, 0.5407, 0.5373], ["O", 0.7283, 0.2831, 0.5727], ["Ti", 0.7707, 0.4519, 0.5663], ["Ti", 0.8433, 0.0756, 0.8192], ["O", 0.9428, 0.04, 0.9531], ["Ti", 0.6566, 0.1473, 0.6615], ["Ti", 0.3066, 0.2725, 0.7057], ["O", 0.6917, 0.5655, 0.202], ["O", 0.6705, 0.7238, 0.4589], ["O", 0.2025, 0.7144, 0.7287], ["O", 0.4875, 0.5988, 0.33], ["Ti", 0.3534, 0.2303, 0.3693], ["O", 0.8181, 0.899, 0.8513], ["O", 0.0805, 0.3568, 0.0594], ["O", 0.4934, 0.8734, 0.5411], ["O", 0.6316, 0.7612, 0.7042], ["Ti", 0.4425, 0.021, 0.5727], ["Ti", 0.5843, 0.4818, 0.2866], ["O", 0.3606, 0.1726, 0.8129], ["Ti", 0.4005, 0.2952, 0.1319], ["O", 0.411, 0.1508, 0.2305], ["O", 0.845, 0.745, 0.0379], ["O", 0.7282, 0.1711, 0.316], ["Ti", 0.195, 0.0793, 0.5416], ["Ti", 0.4356, 0.5158, 0.9917], ["O", 0.8639, 0.5875, 0.5186], ["Ti", 0.8242, 0.7448, 0.456], ["Ti", 0.9403, 0.3769, 0.1329], ["Ti", 0.5735, 0.4281, 0.7404], ["Ti", 0.6508, 0.2604, 0.4242], ["O", 0.1483, 0.207, 0.6482], ["Ti", 0.396, 0.9623, 0.2817], ["O", 0.5075, 0.3236, 0.374], ["O", 0.9364, 0.2102, 0.7821], ["Ti", 0.8325, 0.6347, 0.1593], ["Ti", 0.4633, 0.8379, 0.995], ["Ti", 0.0251, 0.2018, 0.3645], ["Ti", 0.9229, 0.9979, 0.5383], ["O", 0.0863, 0.9968, 0.4264], ["O", 0.9996, 0.4457, 0.8403], ["O", 0.4509, 0.852, 0.155], ["O", 0.9648, 0.3313, 0.2901], ["O", 0.2404, 0.9717, 0.2105], ["O", 0.2587, 0.621, 0.2129], ["O", 0.8039, 0.0512, 0.6543], ["O", 0.3071, 0.8154, 0.9457], ["O", 0.9324, 0.1551, 0.489], ["O", 0.1868, 0.3459, 0.8128], ["O", 0.6245, 0.5188, 0.6069], ["O", 0.7, 0.1277, 0.8497], ["O", 0.1797, 0.2122, 0.413], ["O", 0.9771, 0.5529, 0.1834], ["Ti", 0.5488, 0.7266, 0.5728], ["O", 0.0621, 0.9701, 0.6419], ["O", 0.294, 0.9921, 0.6337], ["O", 0.4087, 0.6441, 0.6022], ["O", 0.3157, 0.5736, 0.8664], ["O", 0.7784, 0.9952, 0.1547], ["O", 0.9526, 0.4013, 0.601], ["O", 0.566, 0.9703, 0.3108], ["O", 0.8523, 0.7193, 0.298], ["O", 0.1752, 0.491, 0.6254], ["O", 0.8239, 0.6412, 0.8234], ["O", 0.3449, 0.048, 0.4213], ["O", 0.09, 0.7764, 0.3], ["O", 0.3994, 0.4218, 0.7029], ["O", 0.0693, 0.7002, 0.5566], ["Ti", 0.1597, 0.4417, 0.9479], ["Ti", 0.1076, 0.6226, 0.2644], ["O", 0.5564, 0.4996, 0.8846], ["O", 0.0105, 0.9084, 0.1136], ["O", 0.4906, 0.2244, 0.0077], ["O", 0.0469, 0.8043, 0.8582], ["Ti", 0.7158, 0.0092, 0.3047], ["O", 0.0128, 0.0968, 0.2359], ["Ti", 0.8466, 0.4899, 0.8696], ["Ti", 0.0361, 0.3165, 0.7219], ["Ti", 0.0988, 0.9364, 0.262], ["Ti", 0.3032, 0.5678, 0.6918], ["O", 0.0996, 0.5238, 0.3917], ["O", 0.3581, 0.2102, 0.5598], ["O", 0.4903, 0.9885, 0.9478], ["O", 0.3135, 0.3969, 0.0199], ["Ti", 0.9419, 0.8614, 0.9732], ["O", 0.4424, 0.6503, 0.0698], ["O", 0.8965, 0.8266, 0.6023], ["Ti", 0.5087, 0.1336, 0.8792], ["Ti", 0.05, 0.8091, 0.6751], ["O", 0.8335, 0.4757, 0.0336]]}, "structure_after_r2scan": {"lattice_angstrom": [[11.081, -0.123, -0.049], [-0.123, 11.073, 0.27], [-0.049, 0.27, 11.433]], "sites_fractional": [["Ti", 0.2031, 0.7132, 0.8918], ["O", 0.128, 0.5947, 0.9846], ["O", 0.7535, 0.4269, 0.7518], ["Ti", 0.9042, 0.0853, 0.1083], ["O", 0.8614, 0.2387, 0.0893], ["O", 0.8231, 0.9387, 0.4138], ["O", 0.5865, 0.1224, 0.5136], ["O", 0.5324, 0.0421, 0.7132], ["O", 0.3034, 0.3285, 0.2521], ["O", 0.6129, 0.7617, 0.9506], ["O", 0.7057, 0.4288, 0.4033], ["O", 0.3639, 0.8016, 0.3512], ["O", 0.5103, 0.4143, 0.1384], ["O", 0.565, 0.2657, 0.7467], ["Ti", 0.7302, 0.7656, 0.8445], ["Ti", 0.3944, 0.699, 0.2355], ["Ti", 0.0389, 0.5474, 0.5366], ["O", 0.7261, 0.2871, 0.5751], ["Ti", 0.7683, 0.457, 0.5669], ["Ti", 0.8498, 0.0787, 0.814], ["O", 0.941, 0.0463, 0.956], ["Ti", 0.6564, 0.1469, 0.6637], ["Ti", 0.3105, 0.2653, 0.7065], ["O", 0.695, 0.5561, 0.1906], ["O", 0.6641, 0.7307, 0.4636], ["O", 0.1899, 0.7042, 0.7341], ["O", 0.4883, 0.5888, 0.3214], ["Ti", 0.3533, 0.2235, 0.3637], ["O", 0.8319, 0.9006, 0.8418], ["O", 0.0787, 0.3571, 0.0577], ["O", 0.4953, 0.8711, 0.5503], ["O", 0.6364, 0.7571, 0.7142], ["Ti", 0.4416, 0.018, 0.5764], ["Ti", 0.5845, 0.4746, 0.2822], ["O", 0.3579, 0.1594, 0.8154], ["Ti", 0.4047, 0.2838, 0.1276], ["O", 0.4131, 0.1433, 0.23], ["O", 0.8446, 0.7506, 0.0262], ["O", 0.7286, 0.1762, 0.3176], ["Ti", 0.1928, 0.0799, 0.546], ["Ti", 0.4398, 0.5129, 0.9929], ["O", 0.8617, 0.5941, 0.5078], ["Ti", 0.8178, 0.7534, 0.4489], ["Ti", 0.9382, 0.3821, 0.1261], ["Ti", 0.5735, 0.4307, 0.7426], ["Ti", 0.6541, 0.2595, 0.4265], ["O", 0.1499, 0.2093, 0.6469], ["Ti", 0.3956, 0.9539, 0.2896], ["O", 0.5092, 0.3178, 0.3687], ["O", 0.9437, 0.2167, 0.7792], ["Ti", 0.8268, 0.6489, 0.16], ["Ti", 0.4728, 0.8323, 0.9986], ["Ti", 0.0245, 0.2053, 0.3597], ["Ti", 0.9214, 0.0007, 0.5383], ["O", 0.0791, 0.9951, 0.4343], ["O", 0.0111, 0.4514, 0.8325], ["O", 0.4422, 0.8521, 0.1553], ["O", 0.9664, 0.3367, 0.2835], ["O", 0.2335, 0.9677, 0.2255], ["O", 0.2483, 0.6317, 0.2071], ["O", 0.804, 0.0556, 0.6531], ["O", 0.3242, 0.8128, 0.9311], ["O", 0.932, 0.162, 0.4846], ["O", 0.1933, 0.34, 0.8139], ["O", 0.6199, 0.5252, 0.6066], ["O", 0.7054, 0.1276, 0.8442], ["O", 0.1816, 0.21, 0.4116], ["O", 0.9677, 0.5629, 0.1847], ["Ti", 0.5517, 0.7232, 0.5856], ["O", 0.0543, 0.9715, 0.6488], ["O", 0.2886, 0.9827, 0.6326], ["O", 0.4034, 0.6461, 0.6137], ["O", 0.3146, 0.5669, 0.8674], ["O", 0.7718, 0.9996, 0.1557], ["O", 0.9454, 0.41, 0.6033], ["O", 0.5652, 0.9656, 0.3161], ["O", 0.8312, 0.7361, 0.2885], ["O", 0.1678, 0.4836, 0.6273], ["O", 0.8435, 0.6498, 0.8148], ["O", 0.3474, 0.0428, 0.4225], ["O", 0.0743, 0.773, 0.3146], ["O", 0.3973, 0.4193, 0.7049], ["O", 0.0667, 0.7051, 0.5635], ["Ti", 0.1638, 0.4401, 0.9437], ["Ti", 0.1002, 0.6251, 0.2688], ["O", 0.5564, 0.5003, 0.8823], ["O", 0.0103, 0.9094, 0.1185], ["O", 0.4916, 0.221, 0.003], ["O", 0.0589, 0.815, 0.8652], ["Ti", 0.7148, 0.0135, 0.303], ["O", 0.0066, 0.0969, 0.2386], ["Ti", 0.8569, 0.4935, 0.8609], ["Ti", 0.047, 0.3255, 0.7174], ["Ti", 0.0886, 0.9366, 0.2714], ["Ti", 0.2959, 0.5625, 0.6986], ["O", 0.0997, 0.5248, 0.3964], ["O", 0.3573, 0.2009, 0.5623], ["O", 0.5091, 0.9848, 0.9508], ["O", 0.3159, 0.3913, 0.0186], ["Ti", 0.9522, 0.8693, 0.9745], ["O", 0.4432, 0.6457, 0.0718], ["O", 0.8908, 0.8263, 0.5969], ["Ti", 0.5116, 0.1333, 0.8789], ["Ti", 0.0385, 0.8062, 0.682], ["O", 0.8401, 0.4766, 0.0183]]}, "run_times": ["r²SCAN and HSE06 on the channel's crystal in our DFT code (8 atoms): 8 s on 16 vCPUs (Intel Xeon).", "melt and quench of the insulator on the channel with PET-MAD, 10 runs (276 atoms): 699 to 2,722 s each on 16 vCPUs (AMD EPYC, Intel Xeon).", "r²SCAN relaxation of the stack in our DFT code, 10 runs (372 atoms): 175 to 403 s each on 16 vCPUs (AMD EPYC, Intel Xeon).", "melt, quench and vibrations of the glass with PET-MAD, on its energy's gradient, 6 runs (105 atoms): 2,261 to 3,244 s each on 4 vCPUs (Intel Xeon).", "r²SCAN relaxation of the glass in our DFT code, 6 runs (105 atoms): 160 to 539 s each on 16 vCPUs (AMD EPYC).", "levels of the glass in our DFT code, once with HSE06 and twice with dielectric-dependent PBE0, 6 runs (105 atoms): 272 to 1,364 s each on 16 vCPUs (AMD EPYC, Intel Xeon)."]}